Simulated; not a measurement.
{"formula": "Mg6Pd2Au", "space_group": "P4_2/mnm", "property": "optical response and colour of a metal", "method": {"name": "r²SCAN", "program": "dft", "known_error": "In our tests on 21 metals, its reflectance near 633 nm missed the measured one by 4 percentage points in the median, but by 19 to 28 in copper, TiN and AuAl₂, and in an earlier test by 38 in VN."}, "notes": ["The spectrum is that of independent particles, without local fields or spin–orbit coupling. The free electrons' damping isn't calculated, but taken as 0.1 eV. The transitions between bands are smeared by 0.1 eV, and their lifetimes, which would smooth peaks and dips, are left out.", "A reflectance is a flat surface's at normal incidence, and the colour is that of its mirror reflection in daylight. They and ε are means over polarisations. The film is free-standing and has that mean ε, and the sunlight is AM1.5G. The sphere is far smaller than the wavelength, and a value for a range is a mean over photon energy.", "The lowest plasmon is taken as the first energy at which ε₁ rises through zero with an ε₂ under 2, or under 5 if that zero is sharp. The strongest peak of energy loss can lie far higher. Over 8 eV ε₁ often grazes zero, so the plasmon can be many eV wide, and another zero could have counted. Its energy hasn't been tested against measurement."], "structure": {"cell": {"a": 8.57, "c": 4.42}, "sites": [["Mg", "4f", 0.3698, 0.3698, 0], ["Mg", "8i", 0.026, 0.3157, 0], ["Pd", "4g", 0.3016, 0.6984, 0], ["Au", "2a", 0, 0, 0]], "relaxed_in": "r²SCAN", "starting_structure": "a calculated one from the Alexandria database"}, "values": {"unscreened_plasma_energy_of_free_electrons_eV": 5.34, "least_unscreened_plasma_energy_over_polarisations_eV": 5.09, "polarisation_of_plasmon_and_onset": "along c", "lowest_plasmon_eV": 9.4, "interband_onset_eV": null, "reflectance_percent": {"450 nm": 67, "550 nm": 75, "633 nm": 77, "650 nm": 78}, "permittivity_at_633_nm": {"ε1": -17, "ε2": 12}, "interband_ε2": {"0.5 eV": 159, "0.75 eV": 83, "1 eV": 41, "1.25 eV": 25, "1.5 eV": 18, "2 eV": 11, "3 eV": 6.5, "5 eV": 2.8}, "plasmonic_quality_−ε1/ε2_at_633_nm": 1.4, "colour_CIELAB": {"L*": 89, "a*": 0, "b*": 6, "C*": 6}, "sunlight_absorbed_by_an_opaque_piece_percent": 21, "daylight_through_a_10_nm_film_percent": 33, "width_of_hyperbolic_range_eV": 0.0, "absorption_of_a_small_sphere_in_water_um2_per_um3": {"400 to 700 nm": 21, "700 to 1350 nm": 2.4}, "mean_interband_ε2_from_800_to_2500_nm": 56}, "ground_state": {"method": "r²SCAN", "program": "dft", "energy_above_hull_meV_per_atom": 46, "magnetic_order": "none"}, "notes_on_the_results": {"notes": ["The free electrons' plasma energy is 5.34 eV (5.1 across c and 5.8 along c). The plasmon is given for light polarised along c, where the crystal conducts best. With the transitions between bands, the lowest plasmon lies at 9.40 eV, where that polarisation's ε₁ rises through zero and ε₂, with the free electrons' part, is 1.4.", "For light polarised along c, the ε₂ of the transitions between bands is already over 1 at 0.3 eV, the lowest energy that is looked at, so no onset is given. A clear window, in which it stays under 1 just above the plasmon, is looked for only where the plasmon lies under 5 eV.", "At 633 nm, depending on the polarisation, it reflects 79% across c and 73% along c, a contrast of 6 points.", "The absorption of a small sphere of it in water has no strong, clear peak between 0.5 and 5 eV, but rises to 185 μm² per μm³ by 5 eV. The sphere's plasmon needs ε₁ near −3.5 and a small ε₂."]}, "run_times": {"this_property": ["r²SCAN single point with independent-particle optics (18 atoms, 180 k-points, 45-point k-mesh for the optics, 233 bands, k·p interpolation between the k-points): 2.7 min on 4 vCPUs (Intel Xeon)."]}}